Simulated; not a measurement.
{"formula": "Ba2CaAlSn2", "space_group": "Ibam", "property": "plasma frequency and Fermi velocity", "method": {"name": "r²SCAN", "program": "The DFT code and BoltzTraP2 26.3.1", "known_error": "In our tests on 28 metals, its plasma frequencies missed the measured ones by 13% in the median and were mostly too high, most of all in the magnets Fe and FeSn, at 1.7 and 2.6 times the measured."}, "notes": ["BoltzTraP2 interpolated the bands from 12358 irreducible k-points. The sums over the Fermi surface are at 300 K, without spin–orbit coupling. The plasma frequency is Drude's, unscreened. All electrons are taken to have one mean free path λ, which isn't calculated. Correlations that make electrons heavier are left out."], "structure": {"cell": {"a": 7.261, "b": 15.839, "c": 7.314}, "sites": [["Ba", "8j", 0.2301, 0.3309, 0], ["Ca", "4a", 0, 0, 0.25], ["Al", "4b", 0.5, 0, 0.25], ["Sn", "8j", 0.2269, 0.6022, 0]], "relaxed_in": "r²SCAN", "starting_structure": "a calculated one from the Alexandria database"}, "values": {"plasma_frequency_eV": 1.92, "rms_fermi_velocity_1e5_m_per_s": 3.1, "resistivity_times_mean_free_path_1e-16_ohm_m2": 46.0, "lowest_plasma_frequency_eV": 1.19, "highest_plasma_frequency_eV": 2.59, "resistivity_times_mean_free_path_along_best_axis_1e-16_ohm_m2": 30.0, "resistivity_times_mean_free_path_along_worst_axis_1e-16_ohm_m2": 102}, "ground_state": {"method": "r²SCAN", "program": "dft", "energy_above_hull_meV_per_atom": 107, "magnetic_order": "none"}, "notes_on_the_results": {"notes": ["The plasma frequency is 2.59 eV along c, 1.72 along a and 1.19 along b, with a root mean square of 1.92. On their own k-mesh, these sums have 0.52 states per eV and atom at the Fermi level.", "The resistivity times λ is 30.0 × 10⁻¹⁶ Ω m² along c, 45.3 along a and 102 along b, with a harmonic mean of 46.0."]}, "run_times": {"this_property": ["r²SCAN single point with band energies, 19 runs (12 atoms, 120 k-points): from 7 s (bands at 40 k-points) to 2.9 min (bands at 2,059 k-points) on 16 vCPUs, summing to 18 min.", "BoltzTraP2, band interpolation and Boltzmann transport, 5 runs (12 atoms, 4 bands): from 2 s (40 irreducible k-points) to 11 s (1,586 irreducible k-points) on 4 vCPUs (Intel Xeon), summing to 20 s.", "BoltzTraP2, band interpolation and Boltzmann transport, 2 runs (12 atoms, 4 bands): 63 s (4,291 irreducible k-points) and 9.7 min (12,358 irreducible k-points) on 32 vCPUs.", "Together these used 11 vCPU-hours."]}}